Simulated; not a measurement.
{"series": "The antiphase boundary on (3 1 0), with the vector 1/2[1 -1 1], in CsCl type conductors", "what_changes": "the conductor", "about": "These values are gathered from the members' own records, and the series may have further members that aren't given here. A pair of members is compared in the methods that have both. The methods disagree on it if two put it in opposite orders, each by more than any stated margin, and it's otherwise too close to tell if one is within that margin. Signs are counted likewise. A percentage is null where the mean size is within the margin. Agreement between methods doesn't show that they're right.", "quantities": [{"quantity": "the specific resistance at 300 K, in fΩ m²", "methods_and_checks": [{"for": ["CoAl (CsCl type)"], "about": "A resistance is from the Landauer transmission, and leaves out the perfect crystals' ballistic one. We found no usable measurement of the resistance of a boundary or fault in such a compound. On elemental metals' clean boundaries this method missed its lab check, as in earlier studies, since real polycrystals resisted up to several times as much. These energies haven't been compared with measurements."}, {"for": ["IrAl (CsCl type)", "NiAl (CsCl type)", "OsAl (CsCl type)", "RhAl (CsCl type)", "RuAl (CsCl type)", "ScAl (CsCl type)"], "about": "Plane-wave DFT, of a sharp fault that r²SCAN relaxed. A resistance is from the Landauer transmission, and leaves out the perfect crystals' ballistic one. We found no usable measurement of the resistance of a boundary or fault in such a compound. On elemental metals' clean boundaries this method missed its lab check, as in earlier studies, since real polycrystals resisted up to several times as much. These energies haven't been compared with measurements."}], "members": [{"member": "CoAl (CsCl type)"}, {"member": "IrAl (CsCl type)", "r²SCAN": 3.38, "PBEsol": 3.13, "LAK": 4.16, "PBEsol+SOC": 4.63}, {"member": "NiAl (CsCl type)", "r²SCAN": 0.305, "PBEsol": 0.289, "LAK": 0.328}, {"member": "OsAl (CsCl type)", "r²SCAN": 2.22, "PBEsol": 2.12, "LAK": 2.33, "PBEsol+SOC": 2.34}, {"member": "RhAl (CsCl type)", "r²SCAN": 1.5, "PBEsol": 1.49, "LAK": 1.56}, {"member": "RuAl (CsCl type)", "r²SCAN": 2.24, "PBEsol": 2.14, "LAK": 2.37}, {"member": "ScAl (CsCl type)", "note": "Moments lower the cell by 0.01 eV in r²SCAN (with up to 0.3 μB). Not every method gains by them, so they may be a functional's error. The energy takes that state, unrelaxed, but the structure and the resistance are those of the higher state without spin. In LAK: the program didn't reach its target for the k-points.", "r²SCAN": 2.73, "PBEsol": 2.85, "LAK": 2.67}]}, {"quantity": "the energy, in J/m²", "methods_and_checks": [{"for": ["CoAl (CsCl type)"], "about": "A resistance is from the Landauer transmission, and leaves out the perfect crystals' ballistic one. We found no usable measurement of the resistance of a boundary or fault in such a compound. On elemental metals' clean boundaries this method missed its lab check, as in earlier studies, since real polycrystals resisted up to several times as much. These energies haven't been compared with measurements."}, {"for": ["IrAl (CsCl type)", "NiAl (CsCl type)", "OsAl (CsCl type)", "RhAl (CsCl type)", "RuAl (CsCl type)", "ScAl (CsCl type)"], "about": "Plane-wave DFT, of a sharp fault that r²SCAN relaxed. A resistance is from the Landauer transmission, and leaves out the perfect crystals' ballistic one. We found no usable measurement of the resistance of a boundary or fault in such a compound. On elemental metals' clean boundaries this method missed its lab check, as in earlier studies, since real polycrystals resisted up to several times as much. These energies haven't been compared with measurements."}], "members": [{"member": "CoAl (CsCl type)"}, {"member": "IrAl (CsCl type)", "r²SCAN": 2.119, "PBEsol": 2.004, "RPBE": 1.824}, {"member": "NiAl (CsCl type)", "r²SCAN": 1.207, "PBEsol": 1.177, "RPBE": 1.045}, {"member": "OsAl (CsCl type)", "r²SCAN": 0.329, "PBEsol": 0.331, "RPBE": 0.309}, {"member": "RhAl (CsCl type)", "r²SCAN": 1.953, "PBEsol": 1.902, "RPBE": 1.7}, {"member": "RuAl (CsCl type)", "r²SCAN": 0.697, "PBEsol": 0.69, "RPBE": 0.668}, {"member": "ScAl (CsCl type)", "note": "Moments lower the cell by 0.01 eV in r²SCAN (with up to 0.3 μB). Not every method gains by them, so they may be a functional's error. The energy takes that state, unrelaxed, but the structure and the resistance are those of the higher state without spin. In LAK: the program didn't reach its target for the k-points.", "r²SCAN": 0.708, "PBEsol": 0.711, "RPBE": 0.595}]}]}